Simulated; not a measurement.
{"formula": "Li2YSbS4", "space_group": "Imma", "property": "refractive index and optical absorption", "method": {"name": "r²SCAN by independent particles, moved to HSE06's gap, without excitons, local fields, phonons or spin–orbit coupling", "program": "dft", "known_error": "In our tests on 54 crystals with direct gaps over 1.2 eV, it missed the refractive index measured below the gap by 3% on average, while Abbe numbers were about a quarter too high, and absorption near the edge was often only half the measured."}, "notes": ["If p, d or f levels of Sb form a band edge, spin–orbit coupling mixes them, which can brighten a weak or forbidden transition, though not one that parity forbids, and can shrink the spread between polarisations.", "The onsets share the error of HSE06's gap. In our tests on 150 semiconductors to which it gave 1 to 4 eV, HSE06 missed the measured gap by 0.3 eV on average, and was up to about 1 eV too narrow in ionic ones.", "Coordinates of k are in the reciprocal axes of the conventional cell.", "The remaining notes are on the crystal's structure and ground state.", "The gap in r²SCAN is typically 20 to 30% too narrow, by our tests."], "values": {"refractive_index_at_long_wavelengths": 2.74, "electronic_permittivity": 7.52, "refractive_index_at_589_nm": 3.02, "refractive_index_at_589_nm_by_polarisation": {"along a": 3.07, "along b": 3.0, "along c": 2.99}, "birefringence_at_long_wavelengths": 0.039, "birefringence_at_589_nm": 0.078, "abbe_number": null, "onset_of_direct_absorption_at_1_per_μm_eV": 2.84, "onset_above_band_gap_eV": 0.69, "onset_of_direct_absorption_at_10_per_μm_eV": 3.07, "direct_absorption_at_589_nm_per_μm": 0, "efficiency_of_an_ideal_solar_cell_0.5_μm_thick_by_direct_absorption_percent": 4.7}, "structure": {"cell": {"a": 7.7, "b": 7.77, "c": 11.02}, "sites": [["Li", "4a", 0, 0, 0], ["Li", "4c", 0.25, 0.25, 0.25], ["Y", "4b", 0, 0, 0.5], ["Sb", "4d", 0.25, 0.25, 0.75], ["S", "8h", 0, 0.0027, 0.2513], ["S", "8i", 0.2502, 0.25, 0.9985]], "relaxed_in": "r²SCAN", "starting_structure": "a calculated one from the Alexandria database"}, "ground_state": {"method": "r²SCAN", "program": "dft", "energy_above_hull_meV_per_atom": 32, "magnetic_order": "none"}, "notes_on_the_results": {"notes": ["Every transition is moved up by 0.46 eV, which makes the least direct gap 2.57 eV, as in HSE06. The band gap in HSE06 is 2.15 eV, and without phonons nothing is absorbed between the two.", "The transition across r²SCAN's least direct gap, at the zone-boundary point k = (0, 0, 1), is forbidden or nearly so: its Kane energy 2|p|²/m is under 0.01 eV. The first transition at that point whose mean Kane energy is 1 eV or more lies 0.75 eV higher.", "Some polarisation reaches 1 per μm at 2.83 eV, and at 3.01 eV all of them do, a spread of 0.18 eV. By axis, it is first reached at 3.01 eV along a, 2.83 eV along b and 2.85 eV along c.", "Up to 10 eV, the mean ε₂, smoothed by 0.1 eV, has peaks of 12 at 3.9 eV, 13 at 5.0 eV and 7.2 at 7.1 eV.", "The mean index rises by 0.2813 from 656 to 486 nm, for an Abbe number of 7.2, which doesn't count, since the crystal absorbs at or near those wavelengths.", "Sunlight (AM1.5G) offers 11.5 mA/cm² above the band gap of 2.15 eV, of which a film 500 nm thick on a mirror, with no reflection at its front, absorbs 2.8 by direct transitions. With only the radiative loss of a perfect absorber with that gap, a film's efficiency would be 4.7%. With so indirect a gap a real film also absorbs with a phonon's help, as silicon does, and could be far more efficient."]}, "run_times": {"this_property": ["HSE06 single point with band energies (16 atoms, 3×3×3 k-mesh, bands at 5 k-points): 19 s on 16 vCPUs (Intel Xeon).", "r²SCAN single point with independent-particle optics (16 atoms, 72 k-points, 36-point k-mesh for the optics, 130 bands, k·p interpolation between the k-points): 2.0 min on 4 vCPUs (Intel Xeon).", "r²SCAN single point with independent-particle optics (16 atoms, 72 k-points, 1 k-point for the optics, 37 empty bands): 28 s on 4 vCPUs (Intel Xeon).", "Together these used 15 vCPU-minutes."]}}